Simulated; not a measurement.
{"step": "C• + H₂ → C–H + H", "site": "a dangling bond on C, backed by three Si", "place": "0.8 Å into the 4H-SiC from interface 2, the C face, (000-1), of 4H-SiC under SiO₂", "stack": "SiO₂ on the polar faces of 4H-SiC", "series": ["the step X• + H₂ → X–H + H (X is the site's own atom), at the dangling bonds in a stack of SiO₂ on the polar faces of 4H-SiC"], "model": "The clean cell has 282 atoms and is 11.1 × 11.1 Å in the plane. It repeats 15 Å of 4H-SiC and 11 Å of amorphous SiO₂, with no vacuum. In the plane the 4H-SiC has r²SCAN's lattice constant (a = 3.078 Å). The film is one small, fully bonded network of about 2.2 g/cm³, which stands in for the glass. Interface 1 has 11 Si–O bonds to the film, with one C adatom on three Si. Interface 2 has eight C–Si and three C–O bonds to the film. The cell is one of 48 networks that were annealed by switching bonds under a model of springs, with eight H atoms on chosen sorts of site. The learned potential PET-MAD relaxed the lowest, and r²SCAN chose among eight for a low energy, a clean gap, a small field in the channel and a usual density. The cell was aged until 47 anneals and pushes with PET-MAD proposed nothing that r²SCAN put 0.01 eV lower. r²SCAN then relaxed its atoms and its period. A real interface has many local structures, and this is only one.", "method": "Plane-wave PAW DFT in our DFT code, with waves that fade out about a cutoff of 510 eV and end at 561, the one k-point (¼, ¼, ¼) and 0.01 eV of Gaussian smearing. A model of springs sketched routes for this step, with its possible partners and the sides from which they meet. PET-MAD and another learned potential followed those, and proposed 2 routes. The meta-GGA r²SCAN took a single point at each one's top, and relaxed the ends of each, with all atoms free in a fixed lattice. It ran a climbing-image nudged elastic band of five inner images on 1 of them. The screened hybrid HSE06 then relaxed that route's ends and band again. The values in the double range-separated hybrid HISS and the long-range corrected hybrid LC-ωPBE are single points on HSE06's structures. The values in r²SCAN+rVV10 and the GGA RPBE are single points on r²SCAN's structures. The periodic images of each stage's fitted dipole are removed by this study's own model of layered dielectrics. Every functional's start, top and end were solved with a search for lower electronic states. This is one step at one site of one model, and another mechanism can be lower. The energies have no vibrations, tunnelling or temperature.", "known_errors": "Against 10 measured activation energies of H₂'s reaction with dangling bonds and of the H's loss, with zero-point terms, HSE06 was 0.35 eV off on average (16% of their size). That missed our marks, but beat predicting no change between like cases. The others' mean misses were: HISS 0.36 eV (17%), r²SCAN 0.39 eV (18%). At the Si and Ge of a channel, its barriers counted from H₂ in the gas were on average 0.33 eV too low (21%), and its energies to free an H atom 0.48 eV too high (18%). Some of the measured barriers count from H₂ dissolved in the oxide, which could move that first error by 0.1 eV (6%) either way. Those are all in Si, SiGe, SiC or SiO₂, and no other material's, passivant's or step's energy was checked. In 162 cases drawn at random, a wider search from another seed found a top over 0.1 eV lower in r²SCAN for 11, by up to 1.05 eV (65% of its barrier). In 124 cases, VASP's r²SCAN barrier on the same structures differed by 0.01 eV on average (0.9%). A site alone was relaxed once from the clean stack's structure, with no search for lower forms. ", "notes": ["In HSE06 and r²SCAN the start's H₂ is stretched, so it is bound to the site and not free.", "In HSE06 and r²SCAN the H that is given off ends bonded to Si213, and not as a free atom.", "In HSE06 the program warned that the band's barrier is doubtful.", "In HSE06 no point of the path is higher than its start, which stands for the top.", "In r²SCAN the start lies under 0.03 eV below the top, and so is hardly a minimum.", "In RPBE the top's final energy lies 0.01 eV under an end's, which stands for it."], "conventions": "The reaction energy is the end's less the start's. Each is this route's own local minimum, with the reactants or the products side by side, and their lowest form can lie well under it. Atoms keep their numbers in the clean stack, but for added ones and the site's own H, which follow those, and z runs across the layers. Each near atom is given in one periodic image, so a bond may cross the cell's edge. An IAO charge is an atom's charge in our DFT code's intrinsic atomic orbitals.", "bonds_in_HSE06": {"broken": ["C5–Si213", "H283–H284"], "formed": ["C12–H283", "Si213–H284"]}, "barrier_eV": {"HSE06": 0.0, "HISS": 0.0, "LC-ωPBE": 0.0, "r²SCAN": 0.0, "r²SCAN+rVV10": 0.0, "RPBE": 0.0}, "reverse_barrier_eV": {"HSE06": 0.98, "HISS": 1.1, "LC-ωPBE": 1.13, "r²SCAN": 0.93, "r²SCAN+rVV10": 0.9, "RPBE": 0.91}, "reaction_energy_eV": {"HSE06": -0.98, "HISS": -1.1, "LC-ωPBE": -1.13, "r²SCAN": -0.92, "r²SCAN+rVV10": -0.9, "RPBE": -0.91}, "eV over the neutral dangling bond alone and H₂ in the gas": {"start": {"HSE06": 1.14, "HISS": 1.13, "LC-ωPBE": 1.19, "r²SCAN": 1.1, "r²SCAN+rVV10": 0.99, "RPBE": 1.52}, "top": {"HSE06": 1.14, "HISS": 1.13, "LC-ωPBE": 1.19, "r²SCAN": 1.1, "r²SCAN+rVV10": 0.99, "RPBE": 1.52}, "end": {"HSE06": 0.16, "HISS": 0.03, "LC-ωPBE": 0.07, "r²SCAN": 0.18, "r²SCAN+rVV10": 0.09, "RPBE": 0.61}}, "eV over the neutral passivated site alone and a free H atom": {"start": {"HSE06": 0.94, "HISS": 0.98, "LC-ωPBE": 1.1, "r²SCAN": 0.71, "r²SCAN+rVV10": 0.65, "RPBE": 1.0}, "top": {"HSE06": 0.94, "HISS": 0.98, "LC-ωPBE": 1.1, "r²SCAN": 0.71, "r²SCAN+rVV10": 0.65, "RPBE": 1.0}, "end": {"HSE06": -0.04, "HISS": -0.12, "LC-ωPBE": -0.03, "r²SCAN": -0.21, "r²SCAN+rVV10": -0.25, "RPBE": 0.09}}, "reaction_energy_between_the_separated_parts_eV": {"HSE06": 0.19, "HISS": 0.15, "LC-ωPBE": 0.09, "r²SCAN": 0.39, "r²SCAN+rVV10": 0.35, "RPBE": 0.52}, "agreement_of_the_functionals": {"spread_of_the_barrier": "0.00 eV, where HSE06's barrier is 0.00 eV", "all_give_the_reaction_energy_one_sign": true}, "paths": {"HSE06": {"distance_along_it_angstrom": [0.0, 0.52, 0.89, 1.71, 2.37, 3.0, 3.63], "uncorrected_energy_eV": [0.0, -0.15, -0.19, -0.29, -0.46, -0.91, -0.98], "lengths_angstrom": {"C5–Si213": [1.9, 1.9, 1.91, 1.96, 2.31, 2.72, 2.77], "C12–H283": [1.62, 1.11, 1.1, 1.1, 1.09, 1.09, 1.09], "Si213–H284": [2.54, 2.46, 2.12, 1.72, 1.5, 1.45, 1.45], "H283–H284": [0.78, 1.34, 1.42, 1.48, 1.71, 1.9, 1.96]}}, "r²SCAN": {"distance_along_it_angstrom": [0.0, 0.21, 0.81, 1.46, 2.18, 2.82, 3.51], "uncorrected_energy_eV": [0.0, 0.0, -0.13, -0.23, -0.36, -0.82, -0.92], "lengths_angstrom": {"C5–Si213": [1.9, 1.9, 1.91, 1.94, 2.26, 2.72, 2.77], "C12–H283": [1.64, 1.45, 1.11, 1.1, 1.09, 1.09, 1.09], "Si213–H284": [2.59, 2.59, 2.15, 1.73, 1.51, 1.45, 1.44], "H283–H284": [0.78, 0.83, 1.38, 1.48, 1.67, 1.88, 1.96]}}}, "hydrogen's_vibrations_in_r²SCAN": {"moving_atoms_with_all_others_held": ["H283", "H284"], "harmonic_modes_per_cm": {"start": [437, 465, 781, 811, 855, 3525], "top": [153, 432, 813, 946, 971, 2492], "end": [823, 950, 972, 991, 2406, 2968], "H₂ in the gas": [4437]}, "note": "The top's unstable mode needs atoms that are held here, so it isn't among these, and the top's zero-point term keeps a mode too many.", "zero_point_energy_to_add_eV": {"barrier": {"H": -0.066, "D": -0.047}, "top_over_H₂_in_the_gas": {"H": 0.08, "D": 0.06}, "reverse_barrier": {"H": -0.205, "D": -0.145}, "reaction_energy": {"H": 0.139, "D": 0.098}}}, "rates": {"about": "Estimates as (kT/h) exp(−barrier/kT), with any zero-point term above, and with no entropy or tunnelling. They are for atoms that already lie as at that end, so the supply of a reactant isn't in them. A barrier under 0.15 eV has none, nor has a path with no top between its ends, or an end that is held or that lies over a dip. The isotope ratio is from the harmonic partition functions of the modes above. An error of 0.1 eV is a factor of 18 at 125 °C, and of 6 at 400 °C.", "reverse at 125 °C": {"log10_per_second": {"r²SCAN": 3.7, "r²SCAN+rVV10": 4.1, "RPBE": 4.0}, "spread_in_decades": 0.4, "rate_over_that_with_D_for_every_moving_H": 3.9}, "reverse at 400 °C": {"log10_per_second": {"r²SCAN": 7.7, "r²SCAN+rVV10": 7.9, "RPBE": 7.9}, "spread_in_decades": 0.2, "rate_over_that_with_D_for_every_moving_H": 1.9}}, "electrons_in_HSE06": {"gap of 4H-SiC, eV": 3.13, "start": {"iao_charges": {"H283": 0.03, "H284": 0.03, "C12": -0.88}, "hirshfeld_spins": {"C12": 0.47, "H284": 0.12}, "localised orbitals over the valence edge of 4H-SiC": [{"eV": 0.2, "spin": "up", "filling": 1.0, "largest_shares": {"C12": 0.36, "H284": 0.13, "H283": 0.07}}, {"eV": 2.62, "spin": "down", "filling": 0.0, "largest_shares": {"C12": 0.4, "H284": 0.14, "H283": 0.09}}]}, "top": {"iao_charges": {"H283": 0.03, "H284": 0.03, "C12": -0.88}, "hirshfeld_spins": {"C12": 0.47, "H284": 0.12}, "localised orbitals over the valence edge of 4H-SiC": [{"eV": 0.2, "spin": "up", "filling": 1.0, "largest_shares": {"C12": 0.36, "H284": 0.13, "H283": 0.07}}, {"eV": 2.62, "spin": "down", "filling": 0.0, "largest_shares": {"C12": 0.4, "H284": 0.14, "H283": 0.09}}]}, "end": {"iao_charges": {"H283": 0.2, "H284": -0.19, "C12": -0.99}, "hirshfeld_spins": {"C5": 0.55}, "localised orbitals over the valence edge of 4H-SiC": [{"eV": 2.68, "spin": "down", "filling": 0.0, "largest_shares": {"C5": 0.49, "H284": 0.08}}]}}, "ends_in_HSE06": {"start": [{"atom": "H283", "bonds_angstrom": {"H284": 0.781}}, {"atom": "H284", "bonds_angstrom": {"H283": 0.781}}, {"atom": "C12", "bonds_angstrom": {"Si27": 1.84, "Si29": 1.842, "Si26": 1.842}, "bond_angles_degrees": [114.6, 115.2, 117.2]}], "end": [{"atom": "H283", "bonds_angstrom": {"C12": 1.092}}, {"atom": "H284", "bonds_angstrom": {"Si213": 1.448}}, {"atom": "C12", "bonds_angstrom": {"H283": 1.092, "Si27": 1.862, "Si26": 1.863, "Si29": 1.866}, "bond_angles_degrees": [106.2, 107.1, 107.5, 110.9, 111.2, 113.5]}]}, "near_atoms_in_HSE06_angstrom": {"start": {"H284": [0.0, 0.0, 0.0], "H283": [0.31, -0.04, 0.71], "O237": [-1.83, -0.74, -0.4], "O233": [2.3, -0.01, -0.37], "C12": [0.54, -0.31, 2.3], "O263": [0.92, 2.02, -0.89], "O252": [0.6, -0.04, -2.41], "Si210": [1.72, 0.83, -1.6], "O266": [-1.67, 1.85, -0.3], "Si213": [-0.25, 2.53, 0.09], "Si206": [-2.48, 0.57, 0.25], "O228": [-0.07, -2.54, -0.34], "Si209": [-1.59, -2.24, 0.13], "Si27": [-0.75, 0.93, 2.73], "C5": [-0.25, 2.59, 1.99], "Si26": [0.09, -2.05, 2.69], "Si29": [2.27, 0.21, 2.64], "O258": [3.01, 2.52, 0.74], "C6": [2.76, 2.01, 2.11], "O255": [-0.29, 4.04, -0.38], "C15": [3.5, -1.09, 2.06], "Si22": [1.39, 3.14, 2.72], "C42": [-0.75, 0.92, 4.61], "C41": [0.1, -2.06, 4.58], "C44": [2.26, 0.19, 4.56]}, "top, those over 0.1 Å from the start": {}, "end, those over 0.1 Å from the start": {"H284": [0.59, 1.64, 0.7], "H283": [0.46, -0.27, 1.08], "O237": [-1.65, -0.62, -0.3], "O233": [2.16, 0.09, -0.41], "C12": [0.5, -0.27, 2.17], "O263": [0.85, 2.08, -1.64], "O252": [0.64, -0.29, -2.53], "Si210": [1.72, 0.72, -1.85], "O266": [-1.64, 1.93, -0.39], "Si213": [-0.07, 2.38, -0.35], "C5": [-0.33, 2.68, 2.39], "O255": [-0.03, 3.96, -0.15]}}, "run_times": ["r²SCAN relaxation in our DFT code (282 atoms): 48 s on 16 vCPUs (AMD EPYC).", "r²SCAN single point with a search for lower states in our DFT code, 5 runs (281 to 283 atoms): 100 to 226 s each on 16 vCPUs (AMD EPYC, Intel Xeon).", "sketches of the reaction's routes from a model of springs, 2 runs: 5 to 6 s each on 2 vCPUs (AMD EPYC).", "searches for saddles and their ends with a learned potential, and not DFT, 2 runs (283 atoms): 52 to 65 s each on one shared H100.", "r²SCAN single point in our DFT code, 5 runs (283 atoms): 52 to 132 s each on 16 vCPUs (AMD EPYC, Intel Xeon).", "r²SCAN relaxation of a reaction's end in our DFT code, 11 runs (281 to 283 atoms): 93 to 745 s each on 16 vCPUs (AMD EPYC, Intel Xeon).", "search of the reaction's routes with the learned potential PET-MAD, 2 runs (283 atoms): 1,225 to 2,025 s each on 16 vCPUs (AMD EPYC).", "r²SCAN elastic band in our DFT code, 3 runs (283 atoms): 1,616 to 3,167 s each on 16 vCPUs (AMD EPYC, Intel Xeon).", "HSE06 relaxation in our DFT code (282 atoms): 221 s on 16 vCPUs (AMD EPYC).", "HSE06 single point with a search for lower states in our DFT code, 4 runs (281 to 283 atoms): 29 to 31 s each on one H200.", "HSE06 relaxation of a reaction's end in our DFT code, 3 runs (281 to 283 atoms): 17 to 23 s each on one H200.", "HSE06 elastic band in our DFT code (283 atoms): 138 s on one H200.", "HISS single point with a search for lower states in our DFT code, 4 runs (281 to 283 atoms): 42 to 105 s each on one H200.", "RPBE single point with a search for lower states in our DFT code, 5 runs (281 to 283 atoms): 92 to 192 s each on 16 vCPUs (AMD EPYC, Intel Xeon).", "r²SCAN+rVV10 single point with a search for lower states in our DFT code, 5 runs (281 to 283 atoms): 80 to 272 s each on 16 vCPUs (AMD EPYC, Intel Xeon).", "LC-ωPBE single point with a search for lower states in our DFT code, 4 runs (281 to 283 atoms): 62 to 68 s each on one H200.", "r²SCAN displacements of hydrogen in our DFT code, 3 runs (283 atoms): 416 to 860 s each on 16 vCPUs (AMD EPYC, Intel Xeon)."]}